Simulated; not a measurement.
{"formula": "Rb2PdTe2", "space_group": "Immm", "property": "spin–orbit splittings at the band edges", "method": {"name": "r²SCAN with spin–orbit coupling", "program": "dft", "known_error": "In our tests on 11 semiconductors with no atom heavier than tellurium, r²SCAN's split-off energies were typically 5% under the measured ones (in Carrier and Wei, arXiv:cond-mat/0403409), while its gaps are usually too narrow, and its spin splittings have had only one test against measurement (Sakano et al., arXiv:1205.3005)."}, "notes": ["The bands, and so the gap, were made self-consistent with spin–orbit coupling, with no atom moved.", "The crystal has an inversion, which with time reversal keeps every level twofold, so no band's spins are split.", "Coordinates of k are in the reciprocal axes of the conventional cell.", "The remaining notes are on the crystal's structure and ground state.", "Without spin–orbit coupling, a narrow gap in r²SCAN+rVV10 of a compound of Sb, Te, Hg or Tl can be too wide as well as too narrow.", "With spin–orbit coupling a gap in r²SCAN+rVV10 is usually too narrow, so it needn't be nearer the real one than the gap without."], "caution": "Some of these results are doubtful; see the notes after them.", "values": {"r²SCAN_gap_without_the_coupling_eV": 0.83, "r²SCAN_gap_with_the_coupling_eV": 0.72, "valence_top_at": "Γ", "conduction_bottom_at": "near k = (0.26, 0.5, 0.01)", "valence_spin_splitting_meV": 0, "valence_spin_splitting_coefficient_α_eV_Å": 0, "conduction_spin_splitting_meV": 0, "conduction_spin_splitting_coefficient_α_eV_Å": 0}, "structure": {"cell": {"a": 4.028, "b": 8.082, "c": 10.614}, "sites": [["Rb", "4i", 0, 0, 0.3013], ["Pd", "2b", 0, 0.5, 0.5], ["Te", "4g", 0, 0.2155, 0]], "relaxed_in": "r²SCAN+rVV10", "starting_structure": "a calculated one from the Materials Project"}, "ground_state": {"method": "r²SCAN+rVV10", "program": "dft", "energy_above_hull_meV_per_atom": 0, "magnetic_order": "none"}, "notes_on_the_results": {"notes": ["Without the coupling, the valence edge at Γ has three levels within 589 meV. With it, the second pair of levels there lies 366 meV lower than the first, and the third 790 meV lower. The closest fit to one threefold level has a split-off energy of 425 meV. That doesn't count as a value, since levels so far apart may be unrelated, and fit by chance.", "Without the coupling, the conduction edge isn't a threefold level that lies clear of the other bands, so it gets no split-off energy."]}, "run_times": {"this_property": ["r²SCAN single point, 2 runs (5 atoms): 6 s (72 k-points) and 8 s (288 k-points) on 4 vCPUs (AMD EPYC).", "r²SCAN single point with band energies, 2 runs (5 atoms, 135 k-points): 10 s (bands at 26 k-points) and 15 s (bands at 149 k-points) on 4 vCPUs (AMD EPYC).", "r²SCAN+SOC single point with band energies (5 atoms, 96 k-points, with a search for the band edges over many further k-points): 9 s on 16 vCPUs (AMD EPYC).", "Together these used 5.0 vCPU-minutes."]}}